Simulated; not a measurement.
{"formula": "Ti2Cu3Si", "space_group": "P6_3/mmc", "property": "orbital make-up of the electronic states", "method": {"name": "r²SCAN, with Löwdin's projections of the states", "program": "our DFT code", "known_error": "In our tests on 61 crystals, our DFT code and VASP agreed within 0.05 eV on a centre and 1 point on a share nine times in ten, but another choice of orbitals often changes a share by 10 to 60% of itself, and typically moves a centre by 0.1 eV, or by 0.3 for an early metal's d and 0.7 for a metal's p."}, "notes": ["Our DFT code projects the states on free atoms' orbitals, made orthogonal by Löwdin's method, and our own script averages over energy, so counts and shares are approximate.", "A shell's centre is the mean energy of the middle 80% of its filled states, over all its element's atoms, and its marks are the means around their 10% and 90% points. Its count includes its share of the bonds, so a formally empty shell has one too.", "Energies are from the Fermi level, and states are counted down to −12 eV, or −17 for Ti 3d and Si 3p. A shell may have gaps between its marks, so its centre is a mean and needn't be a level. Weight in a distant band can pull a mark far out, and the centre too.", "Densities of states are of both spins, and are converged to about 5%, except beside narrow peaks and in dips. Those at the Fermi level are averaged over about 0.1 eV, so beside a steep edge they take in its tail.", "The rest of the states lies in shells that aren't named, such as most elements' outer s, or in no orbital, as between the atoms. Most metals' empty p shells aren't projected on, so their neighbours' counts and shares take in part of that weight.", "The remaining notes are on the crystal's structure and ground state.", "r²SCAN can give a metal moments that are too large, or that the real one lacks, and can choose the wrong order."], "structure": {"cell": {"a": 4.868, "c": 7.753}, "sites": [["Ti", "4f", "1/3", "2/3", 0.0603], ["Cu", "6h", 0.8307, 0.6614, 0.25], ["Si", "2a", 0, 0, 0]], "relaxed_in": "r²SCAN", "starting_structure": "a calculated one from the Alexandria database"}, "values": {"filled_shells": {"Ti 3d": {"electrons_per_atom": 3.0, "centre_eV": -1.63, "lower_mark_eV": -4.8, "upper_mark_eV": -0.3}, "Cu 3d": {"electrons_per_atom": 9.7, "centre_eV": -3.64, "lower_mark_eV": -4.9, "upper_mark_eV": -2.3}, "Si 3p": {"electrons_per_atom": 3.5, "centre_eV": -3.91, "lower_mark_eV": -6.7, "upper_mark_eV": -1.1}}, "states_at_the_fermi_level_per_eV_per_atom": 0.42, "mean_states_per_eV_per_atom_in_ranges_from_the_fermi_level": {"−1.5 to 0 eV": 0.71, "−0.3 to 0 eV": 0.51, "0 to 0.3 eV": 0.41, "0 to 1.5 eV": 0.6}, "shares_at_the_fermi_level_percent": {"Ti 3d": 61, "Cu 3d": 12, "Si 3p": 6, "the rest": 21}, "states_at_the_fermi_level_per_eV_per_atom_of_its_element": {"Ti 3d": 0.77, "Cu 3d": 0.097, "Si 3p": 0.16}}, "ground_state": {"method": "r²SCAN", "program": "our DFT code", "energy_above_hull_meV_per_atom": 11, "magnetic_order": "ferromagnetic"}, "notes_on_the_results": {"notes": ["Within 1.5 eV of the Fermi level the density of states, per eV and atom and averaged over about 0.1 eV, is highest (1.21) at −0.70 eV. It stays above half of that from −0.97 to −0.28 eV. Within 1.5 eV of the Fermi level it is lowest (0.39) at +0.10 eV."]}, "run_times": {"this_property": ["Our DFT code, r²SCAN single point with density of states (12 atoms, 405 k-points, 2,304-point k-mesh for the density of states, spin-polarised): 29 s on 16 vCPUs (AMD EPYC)."]}}